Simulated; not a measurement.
{"formula": "Ba2V2F11", "space_group": "P3_2", "property": "refractive index and optical absorption", "method": {"name": "r²SCAN+U by independent particles, moved to HSE06's gap, without excitons, local fields, phonons or spin–orbit coupling", "program": "dft", "known_error": "We have no test on magnets, and in our tests on 54 other crystals with direct gaps over 1.2 eV, it missed the refractive index measured below the gap by 3% on average."}, "notes": ["HSE06 can hold up moments and open a false gap in a compound that is really a metal, as many with one d electron or a mixed valence are.", "The onsets share the error of HSE06's gap. In our tests on 44 magnetic insulators of 3d metals, HSE06 missed the measured gap, mostly an edge of absorption, by 0.7 eV on average, and was usually too wide.", "The remaining notes are on the crystal's structure and ground state.", "In our tests on five chlorides and bromides, the gap in r²SCAN with a U was up to 1.5 eV too narrow. We have tested no fluoride, whose gap may be several eV too narrow.", "r²SCAN+U can choose the wrong magnetic order, or give one to a crystal that really has none."], "caution": "Some of these results are doubtful; see the notes after them.", "values": {"refractive_index_at_long_wavelengths": 1.53, "electronic_permittivity": 2.36, "refractive_index_at_589_nm": 1.41, "refractive_index_at_589_nm_by_polarisation": {"across c": 1.46, "along c": 1.31}, "birefringence_at_long_wavelengths": 0.005, "birefringence_at_589_nm": 0.15, "abbe_number": null, "onset_of_direct_absorption_at_1_per_μm_eV": 1.91, "onset_above_band_gap_eV": 0.0, "onset_of_direct_absorption_at_10_per_μm_eV": 1.92, "direct_absorption_at_589_nm_per_μm": 16, "efficiency_of_an_ideal_solar_cell_0.5_μm_thick_by_direct_absorption_percent": 11.6}, "structure": {"cell": {"a": 9.236, "c": 10.83}, "sites": [["Ba", "3a", 0.1128, -0.0121, 0], ["Ba", "3a", 0.5147, 0.1721, 0.7573], ["V", "3a", 0.0476, 0.5574, 0.8618], ["V", "3a", 0.3425, 0.0932, 0.3734], ["F", "3a", -0.1461, 0.3625, 0.1603], ["F", "3a", 0.0853, 0.438, 0.7539], ["F", "3a", -0.0339, 0.1671, 0.4428], ["F", "3a", -0.0326, 0.646, -0.0241], ["F", "3a", 0.1177, 0.4661, 0.9909], ["F", "3a", 0.1658, 0.0003, 0.4822], ["F", "3a", 0.2495, 0.4864, 0.5224], ["F", "3a", 0.1896, 0.0424, 0.2418], ["F", "3a", 0.4333, 0.2215, 0.9782], ["F", "3a", 0.3782, 0.3268, 0.4], ["F", "3a", 0.653, 0.48, 0.5746]], "relaxed_in": "r²SCAN+U (U = 1 eV on V)", "starting_structure": "a calculated one from the Materials Project"}, "ground_state": {"method": "r²SCAN+U", "program": "dft", "energy_above_hull_meV_per_atom": 105, "magnetic_order": "ferromagnetic", "kind_of_order_is_decided_in_this_method": false}, "notes_on_the_results": {"notes": ["Every transition is moved up by 1.43 eV, which makes the least direct gap 1.91 eV, as in HSE06. That is also its band gap.", "The transition across r²SCAN+U's least direct gap, at Γ, is forbidden or nearly so: its Kane energy 2|p|²/m is under 0.01 eV. No transition at that point up to 3.0 eV higher has a mean Kane energy of 1 eV. But absorption is strong just above that gap, so the transition across the least direct gap doesn't describe the edge.", "Up to 9 eV, the mean ε₂, smoothed by 0.1 eV, has peaks of 0.97 at 2.0 eV, 0.21 at 4.6 eV and 1.1 at 7.3 eV.", "Light of 589 nm lies above the direct gap, so the index there is the real part of a complex one, which we haven't tested and which can change fast with the wavelength. The mean index doesn't rise from 656 nm to 486, where it is 1.98 and 1.44, so it has no Abbe number.", "Sunlight (AM1.5G) offers 16.8 mA/cm² above the band gap of 1.91 eV, of which a film 500 nm thick on a mirror, with no reflection at its front, absorbs 7.9. With only the radiative loss of a perfect absorber with that gap, a film's efficiency would be 11.6%. That is as uncertain as the absorption near the edge.", "The shift exceeds the gap that it corrects, so the strength of the absorption near the edge is uncertain. Where that absorption is strong, the index is uncertain too, even at long wavelengths. In a magnet one shift for all transitions is crude, and those within an ion's own shell, which colour many such crystals, are missing.", "The remaining notes are on the crystal's structure and ground state.", "The crystal's relaxation moved far from the starting structure.", "The magnetic order is undecided, since the lowest states are too close to rank with confidence."]}, "run_times": {"this_property": ["HSE06 single point with band energies (45 atoms, 12 k-points, bands at 4 k-points, spin-polarised): 11 min on 32 vCPUs (Intel Xeon).", "r²SCAN+U single point with independent-particle optics (45 atoms, 4×4×4 k-mesh, 407 bands, k·p interpolation between the k-points, spin-polarised): 14 min on 16 vCPUs (Intel Xeon).", "r²SCAN+U single point with independent-particle optics (45 atoms, 4×4×4 k-mesh, 1 k-point for the optics, 113 empty bands, spin-polarised): 7.1 min on 16 vCPUs (Intel Xeon).", "Together these used 11 vCPU-hours."]}}